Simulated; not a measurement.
{"formula": "SrAg3Mn4O12", "space_group": "Im-3", "property": "magnetic moments under pressure", "method": {"name": "r²SCAN+U (U = 1.7 eV on Mn), from cells of slightly less and more volume with the shape and atoms relaxed, at 0 K", "program": "dft", "known_error": "In our tests of r²SCAN on three strongly magnetic metals, the net moment's fall with pressure was within 12% of the measured one in two of them, but three times too small in YFe₂, and in 29 crystals whose d ln m/d ln V was 1 or more, another meta-GGA found no magnetic order in half, and typically differed by a factor of two in the rest."}, "notes": ["The remaining notes are on the crystal's structure and ground state.", "r²SCAN+U can choose the wrong magnetic order, or give one to a crystal that really has none."], "caution": "Some of these results are doubtful; see the notes after them.", "values": {"log_moment_slope_with_log_volume": 0.96, "hydrostatic_bulk_modulus_GPa": 170}, "structure": {"cell": {"a": 7.521}, "sites": [["Ag", "6b", 0, 0.5, 0.5], ["Sr", "2a", 0, 0, 0], ["Mn", "8c", 0.25, 0.25, 0.25], ["O", "24g", 0, 0.1845, 0.3005]], "relaxed_in": "r²SCAN+U (U = 1.7 eV on Mn)", "starting_structure": "a calculated one from the Open Quantum Materials Database"}, "ground_state": {"method": "r²SCAN+U", "program": "dft", "energy_above_hull_meV_per_atom": 39, "magnetic_order": "ferromagnetic", "kind_of_order_is_decided_in_this_method": false}, "notes_on_the_results": {"notes": ["With 2% less and more volume (steps of 0.02 in ln V), and the shape and atoms relaxed, in the same magnetic order, the pressure changes by +3.45 and −3.36 GPa, which is a bulk modulus of 170 GPa.", "The integral of the spin density's size, which is 0.83 μB per atom, changes by −2.32% when squeezed and by +1.53% when stretched, so d ln m/d ln V is 0.96. The net moment changes by −0.333 and +0.134 μB per formula unit.", "Its elastic constants didn't settle whether the structure is mechanically stable, and these results are for it with its symmetry kept.", "The remaining notes are on the crystal's structure and ground state.", "The magnetic order is undecided, since the lowest states are too close to rank with confidence.", "The crystal comes out as a metal with its U, which suits insulators: a U favours moments, and an order of charges or orbitals that would open a gap can be missed."]}, "run_times": {"this_property": ["r²SCAN+U relaxation in a fixed cell, 3 runs (20 atoms, 8×8×8 k-mesh, spin-polarised): from 23 s (3 steps) to 35 s (4 steps) on 16 vCPUs (AMD EPYC), summing to 88 s."]}}